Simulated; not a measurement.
{"material": "A free film of polar orthorhombic (Pca2₁) HfO2 with (111) faces, 8 layers of cations thick, at its crystal's own lattice, with 4 × (H2O taken up) on each face of the cell", "series": ["A free film of polar orthorhombic (Pca2₁) HfO2 with (111) faces, 8 layers of cations thick, at its crystal's own lattice, with both faces ended alike. What changes is the ending.", "A free film of polar orthorhombic (Pca2₁) HfO2 with (111) faces, at its crystal's own lattice, with 4 × (H2O taken up) on each face of the cell. What changes is the thickness.", "A free film of polar orthorhombic (Pca2₁) HfO2 with (111) faces, 8 layers of cations thick, at its crystal's own lattice, with 4 × (H2O taken up) on each face of the cell. What changes is what cancels the polarisation's bound charge.", "A free film of HfO2 with faces that come from the fluorite cube's {111}, 8 layers of cations thick, at its crystal's own lattice, with 4 × (H2O taken up) on each face of the cell. What changes is the phase and its face.", "A free film of a compound in the phase polar orthorhombic (Pca2₁) with (111) faces, 8 layers of cations thick, at its crystal's own lattice, with 4 × (H2O taken up) on each face of the cell. What changes is the compound."], "method": "Plane-wave PAW DFT in VASP 6.6.1, with static nuclei and a 600 eV cutoff, on a neutral periodic film of Hf32O72H16 with 14 Å of vacuum and a dipole correction. It was cut from the crystal's r²SCAN+rVV10 structure (indexed on a cell of 5.225, 5.015 and 5.038 Å at 90.0°, 90.0° and 90.0°), with a face of 7.108 × 7.242 Å at 60.8°. Energies are on a 1×2 k-mesh that is shifted off Γ. Levels are on a 2×2 one with Γ, which can miss a band's edge, and so are HSE06's energies, as differences from r²SCAN+rVV10's. One-shot HSE06 is HSE06's energy and levels on r²SCAN+rVV10's orbitals, without self-consistency. There is no vibrational energy, substrate or electrode. The learned potential PET-MAD, with an electrostatic term of ours, relaxed 1493 arrangements of a face on 1 cut of the crystal, with the inside held, and then 48 whole films. It also relaxed 3 starts made from the forms that like films take at another thickness or strain, in a smaller cell or in a like compound. With steps from PET-MAD, r²SCAN+rVV10 relaxed 3 structures, and this is the lowest that keeps the phase. The others ended +0.05 and +0.05 eV from it. No larger cell was searched, and no other phase unless this film or a like one fell into it. Every atom was free, with no symmetry. The other functionals' values are single points on that structure and on its crystal's. By our own marks, a film keeps its phase if at most a twentieth of its middle layers' bonds break, as few are new, and as vectors they lie within 0.35 Å of the crystal's on average. A bond that moves by over 1.2 Å counts as broken.", "known_errors": ["r²SCAN+rVV10's adsorption energies of water, with no vibrations, against 10 heats measured on oxides' powders: 39% off on average (our mark is 25%), and 10 are too large in size; the changes between them are 59% off (mark 50%), and 26 of 33 go the right way. This missed our marks.", "r²SCAN+rVV10's adsorption energies of water and ammonia, with no vibrations, against 6 from thermal desorption off single faces of TiO2 and MgO: 24% off on average (our mark is 25%), and 5 are too large in size; the changes between them are 40% off (mark 50%), and 6 of 6 go the right way. This met our marks.", "r²SCAN+rVV10's surface energies with water, against 7 measured on powders: 62% off on average (our mark is 25%), and 0 are too large in size; the changes between them are 92% off (mark 50%), and 13 of 17 go the right way. This missed our marks.", "The crystals' ionisation energies in HSE06, one-shot or self-consistent, against 9 from photoemission on oxides and GaN: 7% off on average (our mark is 10%), and 3 are too large in size; the changes between them are 71% off (mark 50%), and 24 of 27 go the right way. This missed our marks.", "A search with twice the effort, from another seed, found a lower form, by over 0.02 J/m², in 3 of 34 films with an ending or moved ions that keep their phase. The largest gain was 0.09 J/m², or 8% of their mean surface energy.", "The records give the forms so found, but a film with no such start may have missed as much.", "With hydrogen on the faces, the levels depend on which of several nearly tied arrangements is lowest. In 33 of our first 94 watered films with several forms, those within 0.1 eV of each other differed by over 0.5 eV in the vacuum's step, and by up to 1.9 eV, or 30% of an ionisation energy.", "In PBEsol, Quantum ESPRESSO's energies for each area differ from VASP's by 1.1% on average, in 82 of our bare films.", "On average over the 348 of our bare HfO2 films that had both, one-shot HSE06 differs from self-consistent HSE06 by 0.3% in the energy for each area, +0.05 eV (+0.6%) in the ionisation energy and +0.13 eV (+2.5%) in the gap.", "Another code, our DFT code, with its own PAW files, puts the polar, antipolar and tetragonal crystals' r²SCAN+rVV10 energies over the monoclinic's within 2.1 meV per cation of VASP's, and within 3.5%."], "doubts": ["Some of these results are doubtful; see the notes after them."], "thickness_at_the_crystal's_density_nm": 2.35, "r²SCAN+rVV10_phase": "Of the 137 bonds that its middle has as cut, it has broken 0, and it has made 0 new. As vectors they lie 0.12 Å from the crystal's. The coordination there is 6.6. So it keeps its phase.", "energies": {"about": "The film's energy over that of its crystal and the gases, for the area of its two faces, so it's their mean. The cell takes up 8 H2O, as free molecules at 0 K.", "excess_energy_J_per_m2": {"r²SCAN+rVV10": -0.028, "r²SCAN": -0.087, "PBEsol": -0.149, "LDA": -0.465, "one-shot HSE06": 0.01}, "the_compound's_usual_phase": "monoclinic (P2₁/c)", "the_film's_energy_over_that_phase's_crystal_and_the_gases_meV_per_cation": {"r²SCAN+rVV10": 39.9, "r²SCAN": 46.5, "PBEsol": 33.8, "LDA": -32.8, "one-shot HSE06": 73.7}, "its_own_crystal's_part_of_that_meV_per_cation": {"r²SCAN+rVV10": 44.8, "r²SCAN": 61.7, "PBEsol": 60.0, "LDA": 48.6, "one-shot HSE06": 71.9}, "coverage": "8.91 × (H2O taken up) per nm²", "energy_of_the_change_from_the_bare_film_eV": {"for": "each (H2O taken up)", "r²SCAN+rVV10": -1.338, "r²SCAN": -1.189, "PBEsol": -1.178, "LDA": -1.577, "one-shot HSE06": -1.011, "methods_agree_on_the_sign": "yes"}}, "r²SCAN+rVV10_stress": {"about": "The film's stress beyond its crystal's, as the mean of its two faces. It's positive where a face would shrink, and x is along the cell's first axis.", "excess_stress_N_per_m": {"xx": -1.82, "yy": -0.82, "xy": -0.55}}, "r²SCAN+rVV10_polarisation": {"the_crystal's_bound_charge_by_formal_charges": "0.91 e on each face of the cell (33 μC/cm²), positive on the bottom", "cations'_mean_shift_against_the_anions_along_x_y_and_the_normal_A": {"in_the_crystal": [0.204, -0.114, -0.168], "in_the_film's_middle": [0.196, -0.094, -0.06]}, "about_that_shift": "The film's is the crystal's, plus the mean change in each middle cation's offset from the centre of the 8 anions that are its nearest in the unstrained crystal.", "that_shift_in_the_middle_along_the_crystal's_as_percent_of_it": 74}, "levels_eV": {"the_top's_vacuum_over_the_bottom's": {"r²SCAN+rVV10": 3.19, "r²SCAN": 3.19, "PBEsol": 2.82, "LDA": 2.79}, "about_the_edges": "Against the vacuum beside each face. The film's own edges are its last filled and first empty levels, wherever in the film they lie. The crystal's edges are those of the bulk, placed by the mean potential at the middle layers' cations, so they leave out surface states and confinement.", "the_film's_own_edges": {"r²SCAN+rVV10": {"top": {"ionisation_energy": 6.04, "electron_affinity": 4.11}, "bottom": {"ionisation_energy": 2.86, "electron_affinity": 0.93}, "gap": 1.93}, "one-shot HSE06": {"top": {"ionisation_energy": 6.83, "electron_affinity": 4.04}, "bottom": {"ionisation_energy": 3.64, "electron_affinity": 0.86}, "gap": 2.79}}, "the_crystal's_edges": {"r²SCAN+rVV10": {"top": {"ionisation_energy": 7.46, "electron_affinity": 2.49}, "bottom": {"ionisation_energy": 4.28, "electron_affinity": -0.69}, "gap": 4.98}, "one-shot HSE06": {"top": {"ionisation_energy": 8.22, "electron_affinity": 1.99}, "bottom": {"ionisation_energy": 5.03, "electron_affinity": -1.2}, "gap": 6.23}}, "change_in_the_crystal's_ionisation_energy_from_the_bare_film_as_the_faces'_mean": {"r²SCAN+rVV10": -1.54, "one-shot HSE06": -1.53, "methods_agree_on_the_sign": "yes"}}, "r²SCAN+rVV10_structure": {"about": "Coordinations are Hoppe's effective ones, with their weighted bond lengths. An anion's charge is Bader's, with its hydrogens'. A face's anions are those down to 1.2 Å under its outer layer of cations.", "space_group_within_0.05_A": "P1", "its_cut_leaves_two_like_faces": false, "the_crystal": {"coordination": 6.8, "bond_A": 2.131, "bader_charge_e": 2.67, "anions": ["4 O on 3 cations at 2.10 Å, -1.32 e", "4 O on 4 cations at 2.17 Å, -1.34 e"]}, "layers_of_cations_from_the_top": {"coordination": [6.6, 6.6, 6.6, 6.6, 6.6, 6.6, 6.6, 6.4], "bond_A": [2.125, 2.122, 2.122, 2.122, 2.122, 2.122, 2.122, 2.117], "bader_charge_e": [2.67, 2.67, 2.66, 2.66, 2.66, 2.66, 2.66, 2.66]}, "spacings_between_them_A": [2.954, 2.96, 2.962, 2.96, 2.96, 2.962, 2.967], "their_changes_from_the_crystal's_percent": [0.5, 0.7, 0.8, 0.7, 0.7, 0.8, 0.9], "each_face's_anions_and_any_foreign_ones_inside": {"top": ["4 O on 3 cations at 2.10 Å, -1.31 e", "2 O on 4 cations at 2.17 Å, -1.34 e", "2 OH on 1 cation at 2.06 Å, -0.67 e", "2 OH on 2 cations at 2.13 Å, -0.68 e", "1 OH2 on 0 cations, -0.00 e", "1 OH2 on 1 cation at 2.29 Å, +0.02 e"], "bottom": ["4 O on 3 cations at 2.10 Å, -1.32 e", "2 O on 4 cations at 2.18 Å, -1.34 e", "2 OH on 1 cation at 2.13 Å, -0.71 e", "1 OH on 2 cations at 2.17 Å, -0.70 e", "1 OH on 3 cations at 2.28 Å, -0.69 e", "2 OH2 on 1 cation at 2.41 Å, -0.01 e"]}, "cell_A": [[7.108, 0.0, 0.0], [3.538, 6.319, 0.0], [0.0, 0.0, 42.1]], "fractional_positions": {"H": "0.7292 0.2852 0.8336; 0.6395 0.3419 0.7983; 0.9460 0.0616 0.7963; 0.8560 0.4755 0.7904; 0.1888 0.9554 0.7860; 0.3179 0.5384 0.7832; 0.3530 0.2489 0.7690; 0.7984 0.7801 0.7642; 0.2609 0.9668 0.1962; 0.7287 0.9271 0.1895; 0.4631 0.6856 0.1839; 0.8308 0.5528 0.1832; 0.0653 0.5245 0.1786; 0.4706 0.4085 0.1778; 0.7198 0.3265 0.1754; 0.1278 0.7969 0.1664", "O": "0.7746 0.2857 0.8122; 0.0634 0.9361 0.7851; 0.4521 0.4246 0.7752; 0.8992 0.5417 0.7741; 0.2875 0.1790 0.7567; 0.7505 0.9070 0.7497; 0.3399 0.7958 0.7405; 0.8178 0.2538 0.7388; 0.1556 0.5866 0.7270; 0.6952 0.6202 0.7122; 0.1523 0.1213 0.7048; 0.5292 0.2034 0.7036; 0.9471 0.8944 0.6849; 0.4250 0.5775 0.6770; 0.0067 0.4800 0.6728; 0.4893 0.9306 0.6713; 0.8251 0.2733 0.6567; 0.3524 0.2954 0.6416; 0.8074 0.8094 0.6348; 0.1971 0.8910 0.6331; 0.6099 0.5783 0.6137; 0.0800 0.2683 0.6063; 0.6675 0.1677 0.6034; 0.1517 0.6177 0.6028; 0.4842 0.9609 0.5868; 0.0118 0.9799 0.5714; 0.4649 0.4927 0.5642; 0.8589 0.5783 0.5626; 0.2678 0.2637 0.5435; 0.7384 0.9564 0.5362; 0.3275 0.8528 0.5333; 0.8111 0.3045 0.5322; 0.1437 0.6471 0.5162; 0.6713 0.6664 0.5010; 0.1249 0.1775 0.4939; 0.5174 0.2644 0.4923; 0.9268 0.9496 0.4732; 0.3978 0.6426 0.4659; 0.9870 0.5384 0.4629; 0.4706 0.9903 0.4619; 0.8030 0.3329 0.4460; 0.3307 0.3523 0.4308; 0.7845 0.8633 0.4236; 0.1763 0.9504 0.4220; 0.5857 0.6357 0.4029; 0.0584 0.3270 0.3955; 0.6463 0.2242 0.3927; 0.1304 0.6760 0.3916; 0.4629 0.0187 0.3754; 0.9896 0.0377 0.3602; 0.4445 0.5502 0.3533; 0.8364 0.6357 0.3520; 0.2465 0.3226 0.3326; 0.7188 0.0100 0.3250; 0.3022 0.9131 0.3219; 0.7916 0.3610 0.3215; 0.1227 0.7044 0.3057; 0.6473 0.7236 0.2905; 0.1029 0.2395 0.2828; 0.5038 0.3191 0.2821; 0.9080 0.0038 0.2609; 0.3737 0.7042 0.2544; 0.9606 0.6043 0.2525; 0.4508 0.0463 0.2510; 0.7745 0.3969 0.2348; 0.3065 0.4066 0.2231; 0.7740 0.9151 0.2114; 0.1323 0.0278 0.2096; 0.5561 0.7399 0.1912; 0.9862 0.4489 0.1849; 0.6137 0.2855 0.1811; 0.1911 0.6765 0.1804", "Hf": "0.0166 0.9311 0.7314; 0.0061 0.4105 0.7308; 0.4999 0.4735 0.7274; 0.4859 0.9535 0.7222; 0.6848 0.6099 0.6605; 0.6680 0.1062 0.6595; 0.1616 0.1578 0.6564; 0.1494 0.6465 0.6547; 0.3425 0.2985 0.5905; 0.3297 0.7896 0.5890; 0.8218 0.8426 0.5867; 0.8089 0.3324 0.5837; 0.0020 0.9836 0.5203; 0.9901 0.4752 0.5186; 0.4812 0.5287 0.5161; 0.4684 0.0184 0.5135; 0.6613 0.6698 0.4499; 0.6495 0.1609 0.4483; 0.1408 0.2143 0.4459; 0.1277 0.7044 0.4433; 0.3208 0.3558 0.3797; 0.3078 0.8482 0.3779; 0.8011 0.9003 0.3755; 0.7877 0.3894 0.3729; 0.9775 0.0411 0.3084; 0.9665 0.5356 0.3080; 0.4587 0.5866 0.3055; 0.4461 0.0767 0.3028; 0.6380 0.7284 0.2395; 0.6247 0.2214 0.2376; 0.1148 0.2829 0.2357; 0.1176 0.7484 0.2301"}}, "notes_on_the_results": {"doubts": ["By formal charges, the crystal's polarisation and any moved ions leave over 11 μC/cm² on each face. So its energy and stress include those of the field and the changed polarisation throughout it, and aren't its faces' own.", "Some of its molecules are on no cation, and can turn at little cost, so its levels and the vacuum's step are those of just one of many nearly tied arrangements."]}, "run_times": ["a search of the faces with the learned potential PET-MAD, 5 runs (96 to 120 atoms): 299 to 2,098 s each on 16 vCPUs (AMD EPYC, Intel Xeon).", "relaxations with the learned potential PET-MAD, 3 runs (96 to 120 atoms): 60 to 109 s each on 8 vCPUs (AMD EPYC).", "a film's PBEsol single point in Quantum ESPRESSO (96 atoms): 1,686 s on 32 vCPUs (AMD EPYC).", "a crystal's PBEsol single point in Quantum ESPRESSO (12 atoms): 82 s on 8 vCPUs (AMD EPYC)."]}